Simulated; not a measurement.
{"formula": "MoN2", "space_group": "P6_3/mmc", "property": "point defect", "of": {"defect": "Si on N's site"}, "method": {"name": "HSE06 supercell at one k-point, with the atoms held where r²SCAN left them after a search in PBEsol, and corrected for its size", "program": "VASP 6.6.1, with our DFT code for the band gap and the permittivities, our DFT code for the step to the valence-band top, and pydefect 0.10.1 for the correction", "known_error": "Only two deep acceptors' levels were checked, which were 0.06 and 0.13 eV deeper than measured. Any check of this hybrid's levels against measurement, here or in the notes, used r²SCAN's step from the supercell's highest filled level to the valence-band top. None was repeated with the hybrid's own step, which is used here. That step is calculated in our DFT code, and is taken to be the same in VASP."}, "notes": ["Charges from +3 to −3 were calculated, in a supercell of 72 atoms whose images lie 9.7 Å apart. There, at one mean-value k-point, away from Γ, VASP relaxed 21 defect structures with PBEsol, and then, with r²SCAN, the best at each charge that the defect held. A relaxation stops, often at its first step in the second functional, once it is predicted to gain under 4 meV more in the first or 8 meV in the second, and that gain is counted. One that runs out of steps may have up to 50 meV left. The size correction (after Kumagai and Oba) uses a static permittivity of 13.0 to 17.4 by axis.", "Only the nearest neighbours are listed, so longer bonds may be left out.", "A shallow level's depth isn't the hybrid's own, since the model takes its mass and permittivity from the study in r²SCAN.", "The remaining notes are on the crystal's structure and ground state.", "The gap in r²SCAN is typically 20 to 30% too narrow, by our tests."], "values": {"host_band_gap_eV": 1.58, "stable_charges": [0, -1], "transition_levels": [{"charges": "0/-1", "above_valence_band_eV": 0.03, "below_conduction_band_eV": 1.55, "kind": "shallow acceptor"}]}, "structure": {"cell": {"a": 2.912, "c": 7.715}, "sites": [["Mo", "2c", "1/3", "2/3", 0.25], ["N", "4e", 0, 0, 0.0893]], "relaxed_in": "r²SCAN", "starting_structure": "a calculated one from the Open Quantum Materials Database"}, "ground_state": {"method": "r²SCAN", "program": "our DFT code", "energy_above_hull_meV_per_atom": 32, "magnetic_order": "none"}, "notes_on_the_results": {"notes": ["VASP then ran HSE06 on four of the defect's structures and on the perfect cell, with the atoms held. Those are the states that were stable in r²SCAN or might become so, and the hybrid hasn't tested any other charge. The valence-band top is the perfect cell's highest level, moved by HSE06's own step from its k-point to the true top, and the gap of 1.6 eV is HSE06's by our DFT code. The step from the perfect cell's highest filled level to the valence-band top is 0.63 eV, by two HSE06 runs in our DFT code on r²SCAN's structures: the perfect supercell at its one k-point, and the crystal's own cell on a k-mesh. Having only one k-point shifts that level, usually downwards through the exact exchange, and counting the step from it cancels that error.", "As the Fermi level rises through the gap, the defect's charge goes from 0 to −1. (0/−1) is shallow: no deeper state of its hole was found, and a hydrogen-like model with a calculated band mass of 0.52 free-electron masses binds it by roughly 0.028 eV. No positive state was found to be stable in the gap (though the crossing (+1/−1) lies only 0.21 eV inside the valence band).", "At a charge of −1, it has 1 N at 1.61 Å, where N had 1 N at 1.38 Å."]}, "run_times": {"this_property": ["Our DFT code, r²SCAN single point (6 atoms, 192 k-points): 5 s on 4 vCPUs (AMD EPYC).", "Our DFT code, HSE06 single point (6 atoms, 324 k-points): 10 s on 16 vCPUs (AMD EPYC).", "Our DFT code, r²SCAN single point with band energies (6 atoms, 400 k-points, bands at 4 k-points): 5 s on 4 vCPUs (AMD EPYC).", "Our DFT code, r²SCAN DFPT Γ-point phonons, permittivity and Born charges with their ground state (6 atoms, 484 k-points, further k-points of its own for the field's response): 13 s on 16 vCPUs (AMD EPYC).", "pydefect, finite-size charge corrections, 25 runs: 2 to 3 s each on 4 vCPUs (Intel Xeon), summing to 51 s.", "Our DFT code, HSE06 single point of the perfect supercell for the step to the valence-band top (72 atoms, 1 k-point): 14 s on 16 vCPUs (Intel Xeon).", "Our DFT code, HSE06 single point with band edges for the step to the valence-band top (6 atoms, 400 k-points): 8 s on 16 vCPUs (Intel Xeon).", "Its runs, timed or not, include those on the perfect crystal, and the semilocal search for the defect's structures."]}}